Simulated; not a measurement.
{"formula": "In2Sn2S3", "space_group": "C2/c", "property": "plasma frequency and Fermi velocity", "method": {"name": "r²SCAN+rVV10", "program": "The DFT code and BoltzTraP2 26.3.1", "known_error": "In our tests on 28 metals, its plasma frequencies missed the measured ones by 13% in the median and were mostly too high, most of all in the magnets Fe and FeSn, at 1.7 and 2.6 times the measured."}, "notes": ["BoltzTraP2 interpolated the bands from 10010 irreducible k-points. The sums over the Fermi surface are at 300 K, without spin–orbit coupling. The plasma frequency is Drude's, unscreened. All electrons are taken to have one mean free path λ, which isn't calculated. Correlations that make electrons heavier are left out."], "caution": "Some of these results are doubtful; see the notes after them.", "structure": {"cell": {"a": 12.351, "b": 8.176, "c": 7.119, "beta": 103.54}, "sites": [["In", "8f", 0.1056, 0.1302, 0.0661], ["Sn", "8f", 0.1298, 0.3629, 0.4774], ["S", "4e", 0, 0.5757, 0.25], ["S", "8f", 0.2611, 0.4162, 0.1793]], "relaxed_in": "r²SCAN+rVV10", "starting_structure": "a calculated one from the Open Quantum Materials Database"}, "values": {"plasma_frequency_eV": 0.56, "rms_fermi_velocity_1e5_m_per_s": 3.51, "resistivity_times_mean_free_path_1e-16_ohm_m2": 654, "lowest_plasma_frequency_eV": 0.43, "highest_plasma_frequency_eV": 0.72, "resistivity_times_mean_free_path_along_best_axis_1e-16_ohm_m2": 460, "resistivity_times_mean_free_path_along_worst_axis_1e-16_ohm_m2": 931}, "ground_state": {"method": "r²SCAN+rVV10", "program": "dft", "energy_above_hull_meV_per_atom": 131, "magnetic_order": "none"}, "notes_on_the_results": {"notes": ["The plasma frequency is 0.72 eV at 3° from a, 0.47 along b and 0.43 at 3° from the normal to the ab plane, with a root mean square of 0.56. On their own k-mesh, these sums have 0.024 states per eV and atom at the Fermi level.", "The resistivity times λ is 460 × 10⁻¹⁶ Ω m² at 4° from a, 747 along b and 931 at 4° from the normal to the ab plane, with a harmonic mean of 654.", "In this method it has few carriers, whose number rests on a slight overlap of the bands, so these figures are only rough.", "The remaining notes are on the crystal's structure and ground state.", "The crystal's relaxation moved far from the starting structure.", "The ground state's bands, in r²SCAN+rVV10, touch or overlap only slightly, and that functional can close a real gap."]}, "run_times": {"this_property": ["r²SCAN+rVV10 single point with band energies, 17 runs (14 atoms, 144 k-points): from 13 s (bands at 72 k-points) to 97 s (bands at 1,668 k-points) on 16 vCPUs (AMD EPYC), summing to 15 min.", "BoltzTraP2, band interpolation and Boltzmann transport, 4 runs (14 atoms, 3 bands): from 3 s (72 irreducible k-points) to 8 s (1,288 irreducible k-points) on 4 vCPUs (AMD EPYC), summing to 17 s.", "BoltzTraP2, band interpolation and Boltzmann transport, 2 runs (14 atoms, 3 bands): 44 s (3,528 irreducible k-points) and 4.9 min (10,010 irreducible k-points) on 32 vCPUs (AMD EPYC).", "Together these used 7.1 vCPU-hours."]}}